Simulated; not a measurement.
{"formula": "AgAu4Ga", "space_group": "Imma", "property": "orbital make-up of the electronic states", "method": {"name": "r²SCAN, with Löwdin's projections of the states", "program": "our DFT code", "known_error": "In our tests on 61 crystals, our DFT code and VASP agreed within 0.05 eV on a centre and 1 point on a share nine times in ten, but another choice of orbitals often changes a share by 10 to 60% of itself, and typically moves a centre by 0.1 eV, or by 0.3 for an early metal's d and 0.7 for a metal's p."}, "notes": ["Our DFT code projects the states on free atoms' orbitals, made orthogonal by Löwdin's method, and our own script averages over energy, so counts and shares are approximate.", "A shell's centre is the mean energy of the middle 80% of its filled states, over all its element's atoms, and its marks are the means around their 10% and 90% points. Its count includes its share of the bonds, so a formally empty shell has one too.", "Energies are from the Fermi level, and states are counted down to −12 eV, or −17 for Ga 4s and Ga 4p. A shell may have gaps between its marks, so its centre is a mean and needn't be a level. Weight in a distant band can pull a mark far out, and the centre too.", "Densities of states are of both spins, and are converged to about 5%, except beside narrow peaks and in dips. Those at the Fermi level are averaged over about 0.1 eV, so beside a steep edge they take in its tail.", "These states are calculated without spin–orbit coupling, which would split Au 5d."], "caution": "Some of these results are doubtful; see the notes after them.", "values": {"filled_shells": {"Ag 4d": {"electrons_per_atom": 9.9, "centre_eV": -4.54, "lower_mark_eV": -6.2, "upper_mark_eV": -3.0}, "Au 5d": {"electrons_per_atom": 9.7, "centre_eV": -4.6, "lower_mark_eV": -6.4, "upper_mark_eV": -2.8}, "Ga 4s": {"electrons_per_atom": 1.4, "centre_eV": -6.61, "lower_mark_eV": -9.8, "upper_mark_eV": -0.9}, "Ga 4p": {"electrons_per_atom": 2.3, "centre_eV": -4.52, "lower_mark_eV": -8.0, "upper_mark_eV": -0.7}}, "states_at_the_fermi_level_per_eV_per_atom": 0.29, "mean_states_per_eV_per_atom_in_ranges_from_the_fermi_level": {"−1.5 to 0 eV": 0.29, "−0.3 to 0 eV": 0.3, "0 to 0.3 eV": 0.31, "0 to 1.5 eV": 0.3}, "shares_at_the_fermi_level_percent": {"Au 5d": 20, "Ga 4p": 20, "Ga 4s": 9, "Ag 4d": 3, "the rest": 47}, "states_at_the_fermi_level_per_eV_per_atom_of_its_element": {"Ag 4d": 0.051, "Au 5d": 0.09, "Ga 4s": 0.16, "Ga 4p": 0.35}}, "structure": {"cell": {"a": 4.695, "b": 16.694, "c": 5.377}, "sites": [["Ag", "4e", 0, 0.25, 0.4076], ["Au", "8h", 0, 0.0808, 0.4212], ["Au", "8h", 0, 0.1639, 0.9059], ["Ga", "4a", 0, 0, 0]], "relaxed_in": "r²SCAN", "starting_structure": "a calculated one from the Alexandria database"}, "ground_state": {"method": "r²SCAN", "program": "our DFT code", "energy_above_hull_meV_per_atom": 48, "magnetic_order": "none"}, "notes_on_the_results": {"notes": ["Within 1.5 eV of the Fermi level the density of states, per eV and atom and averaged over about 0.1 eV, is highest (0.33) at +0.55 eV. Within 1.5 eV of the Fermi level it is lowest (0.24) at −0.45 eV.", "The rest of the states lies in shells that aren't named, such as most elements' outer s, or in no orbital, as between the atoms. At the Fermi level it is so large that the named shells are a poor description. Most metals' empty p shells aren't projected on, so their neighbours' counts and shares take in part of that weight.", "The remaining notes are on the crystal's structure and ground state.", "The crystal's relaxation began in space group C2/c with 12 atoms in the primitive cell, and ended within 0.03 Å of the higher symmetry of space group Imma."]}, "run_times": {"this_property": ["Our DFT code, r²SCAN single point with density of states (12 atoms, 392 k-points, 2,535-point k-mesh for the density of states): 3.2 min on 16 vCPUs (Intel Xeon)."]}}